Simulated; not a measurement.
{"formula": "Na2P2S6", "space_group": "P2_1/m", "property": "electronic permittivity and Born charges", "method": {"name": "HSE06 perturbation theory, with the ions held, on the structure from r²SCAN", "program": "dft", "known_error": "In our tests of HSE06 on 19 crystals without moments, the electronic permittivity was typically 2% from the measured one, and at worst 35% too low."}, "notes": ["The indices and the reflectance, at normal incidence, hold well below the gap and above the vibrations, and the polarisability is by Clausius and Mossotti's relation. A single permittivity is a mean over directions, and the single index and the reflectance follow from the mean electronic permittivity. The principal indices are listed lowest first, and the birefringence is their spread.", "Tensors have x along a and y in the plane of a and b, and a Born tensor is that of the atom at its site's listed position, with a row for each direction of the field. An element's sites are numbered in the structure's order.", "The structure's stability wasn't tested in HSE06.", "The remaining notes are on the crystal's structure and ground state.", "The gap in r²SCAN is typically 20 to 30% too narrow, by our tests."], "caution": "Some of these results are doubtful; see the notes after them.", "structure": {"cell": {"a": 6.742, "b": 7.89, "c": 9.062, "beta": 91.44}, "sites": [["Na", "4f", 0.1949, 0.0155, 0.3011], ["P", "2e", 0.7155, 0.25, 0.3754], ["P", "2e", 0.8344, 0.25, 0.0688], ["S", "2e", 0.1277, 0.25, 0.0571], ["S", "2e", 0.4578, 0.25, 0.4754], ["S", "2e", 0.6695, 0.25, 0.8871], ["S", "2e", 0.9554, 0.25, 0.5095], ["S", "4f", 0.2639, 0.5529, 0.7836]], "relaxed_in": "r²SCAN", "starting_structure": "a calculated one from the Materials Project"}, "values": {"electronic_permittivity": 3.79, "refractive_index": 1.95, "principal_refractive_indices": [1.809, 1.955, 2.071], "birefringence": 0.262, "reflectance_below_the_gap": 0.103, "electronic_polarisability_Å3_per_formula_unit": 27.7, "electronic_permittivity_tensor": [[3.93, 0, -0.2], [0, 3.27, 0], [-0.2, 0, 4.18]], "born_charges_e": [{"site": "Na", "mean": 1.18, "tensor": [[1.15, -0.08, 0.2], [-0.1, 1.17, -0.06], [-0.08, -0.07, 1.22]]}, {"site": "P1", "mean": 2.46, "tensor": [[3.11, 0, -0.39], [0, 0.71, 0], [-0.16, 0, 3.56]]}, {"site": "P2", "mean": 2.43, "tensor": [[2.84, 0, -0.13], [0, 0.96, 0], [-0.44, 0, 3.49]]}, {"site": "S1", "mean": -1.26, "tensor": [[-2.0, 0, -0.07], [0, -0.8, 0], [0.46, 0, -0.99]]}, {"site": "S2", "mean": -1.42, "tensor": [[-2.18, 0, 0.48], [0, -0.7, 0], [0.75, 0, -1.37]]}, {"site": "S3", "mean": -1.27, "tensor": [[-1.0, 0, -0.49], [0, -0.68, 0], [-0.54, 0, -2.12]]}, {"site": "S4", "mean": -1.39, "tensor": [[-1.74, 0, -0.49], [0, -0.75, 0], [-0.68, 0, -1.69]]}, {"site": "S5", "mean": -0.95, "tensor": [[-0.67, 0.22, 0.35], [0.11, -0.54, -0.15], [0.38, -0.15, -1.65]]}]}, "ground_state": {"method": "r²SCAN", "program": "dft", "energy_above_hull_meV_per_atom": 0, "magnetic_order": "none"}, "notes_on_the_results": {"notes": ["Those differ slightly, which adds to the error of any difference between the runs, and can by itself fail a check.", "The field's k-mesh was a little too coarse. So HSE06's response is corrected by two thirds of the change that r²SCAN shows from that mesh to a converged one, since HSE06's electronic permittivity changed by about that share in our tests. Uncorrected, the mean electronic permittivity is 3.75."]}, "run_times": {"this_property": ["HSE06 single point (20 atoms, 12 k-points): 18 s on 16 vCPUs (AMD EPYC).", "HSE06 DFPT permittivity and Born charges with their ground state (20 atoms, 12 k-points): 13 min on 32 vCPUs (AMD EPYC).", "r²SCAN DFPT permittivity and Born charges with their ground state (20 atoms, 12 k-points): 65 s on 16 vCPUs (AMD EPYC).", "r²SCAN DFPT permittivity and Born charges with their ground state (20 atoms, 36 k-points, further k-points of its own for the field's response): 29 s on 16 vCPUs (AMD EPYC).", "Together these used 7.4 vCPU-hours."]}}